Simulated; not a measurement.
{"formula": "CdCl2", "space_group": "R-3m", "property": "relaxed structure and ground state", "method": {"name": "r²SCAN0", "program": "dft", "in_general": "The crystal is relaxed with density functional theory in a plane-wave PAW code, using r²SCAN0, a hybrid of r²SCAN with a quarter of exact exchange, with spin. DFT starts from a learned potential's guess (PET-MAD or PET-OMat) where that lies near the starting structure, and from the starting structure too where the guess goes far. A few collinear magnetic orders are tried wherever a moment survives, and the relaxation keeps the starting symmetry unless such an order lowers it. All this is at 0 K, for perfectly ordered crystals, without zero-point energy, spin–orbit coupling, a Hubbard U or long-range dispersion forces. Here r²SCAN relaxes each crystal first and searches its magnetic orders. r²SCAN0 then relaxes it again on a coarser k-mesh, and its energy is corrected to the usual mesh by the change that r²SCAN shows between the two. In HSE06, where we tested it, that leaves an error of about 2 meV per atom in an insulator, and up to 20 in a metal. Where both functionals give a crystal no moments and a gap of over 0.15 eV, and r²SCAN shows that the coarser mesh displaces its structure, that is corrected in the same way."}, "values": {"volume_Å3_per_atom": 26.23, "density_g_per_cm3": 3.87, "formation_energy_eV_per_atom": -1.421, "band_gap_eV": 6.18, "least_direct_gap_eV": 6.27, "magnetic_order": "none"}, "structure": {"cell": {"a": 3.857, "c": 18.327}, "sites": [["Cd", "3a", 0, 0, 0], ["Cl", "6c", 0, 0, 0.2561]], "relaxed_in": "r²SCAN0", "starting_structure": "a measured one from the Crystallography Open Database", "before_relaxation": {"space_group": "R-3m", "cell": {"a": 3.853, "c": 17.458}, "sites": [["Cd", "3a", 0, 0, 0], ["Cl", "6c", 0, 0, 0.25]]}}, "measured": ["Measured at an unlisted temperature: a = 3.853 Å and c = 17.458 Å (Zeitschrift für Kristallographie 74, 546, 1930; COD 1011332). Cells that old were often given in kX units, and so may be 0.2% too short. The relaxed volume is 5.2% larger. In the measured cell, the relaxed fractional coordinates put every atom within 0.11 Å of its measured place."], "notes_on_the_results": {"notes": ["Relaxed CdCl₂: space group R-3m, 3 atoms in the primitive cell, 26.23 Å³ per atom, 3.87 g/cm³", "Neighbours: Cd has 6 Cl at 2.64 Å [CdCl₆ octahedron, angles 86 to 94°]. Cl has 3 Cd at 2.64 Å. The shortest Cd–Cd distance is 3.86 Å.", "The strongest bonds, judged by their lengths, form layers, and the shortest contact between those is Cl–Cl at 3.96 Å.", "Formation energy: −1.421 eV per atom, from hcp Cd (space group P6_3/mmc) and Cl₂ molecules.", "Magnetism: no moments.", "r²SCAN had relaxed the crystal to 26.14 Å³ per atom.", "Band gap (r²SCAN0): 6.18 eV, indirect, from the zone-boundary point k = (0, 0.5, 1) to Γ. The least direct gap is 6.27 eV, at Γ. On this structure r²SCAN's gap is 4.29 eV, and its least direct gap is 4.40 eV. Here k is in the reciprocal axes of the conventional cell."]}, "run_times": {"this_calculation": ["r²SCAN single point, 3 runs (3 atoms): from 1 s (32 k-points) to 6 s (108 k-points, spin-polarised) on 4 vCPUs (AMD EPYC), summing to 9 s.", "r²SCAN relaxation, 2 runs (3 atoms): 7 s (500 k-points, 2 steps) and 13 s (108 k-points, 7 steps) on 4 vCPUs (AMD EPYC).", "r²SCAN0 relaxation (3 atoms, 32 k-points, 6 steps): 14 s on 16 vCPUs (AMD EPYC).", "r²SCAN single point with band energies, 2 runs (3 atoms, 108 k-points): 2 s (bands at 35 k-points) and 5 s (bands at 98 k-points) on 4 vCPUs (AMD EPYC).", "r²SCAN0 single point with band energies (3 atoms, 64 k-points, bands at 3 k-points): 10 s on 16 vCPUs (AMD EPYC).", "Together these used 8.8 vCPU-minutes."]}}